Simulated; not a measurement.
{"formula": "CsSrDyBr6", "space_group": "P-31c", "property": "band gap", "method": {"name": "HSE06, without phonons or spin–orbit coupling", "program": "our DFT code"}, "notes": ["HSE06's band edges were sought on its k-mesh, at points where the ground state's bands lie at or near their edges, and where its own levels pointed to a narrower gap. So a place that symmetry doesn't fix is usually taken from those bands, and is only rough.", "Real 4f levels can lie within the gap, and absorb light below it.", "Coordinates of k are in the reciprocal axes of the conventional cell.", "The remaining notes are on the crystal's structure and ground state.", "Dy is calculated as trivalent, with its 4f electrons held in the core, so their moment and levels are left out. Its PAW file is pslibrary's, regenerated with an added f projector that was set by agreement with VASP."], "values": {"band_gap_eV": 6.01, "gap_type": "indirect, but nearly direct", "valence_top_at": "near k = (0.33, 0, 0)", "conduction_bottom_at": "near k = (0.29, 0.29, 0.44)", "least_direct_gap_eV": 6.03, "least_direct_gap_at": "near k = (0.67, −0.33, 0.23)"}, "structure": {"cell": {"a": 7.685, "c": 14.569}, "sites": [["Cs", "2b", 0, 0, 0], ["Sr", "2c", "1/3", "2/3", 0.25], ["Dy", "2d", "2/3", "1/3", 0.25], ["Br", "12i", 0.0232, 0.3949, 0.6361]], "relaxed_in": "r²SCAN+rVV10", "starting_structure": "a calculated one from the Alexandria database"}, "ground_state": {"method": "r²SCAN+rVV10", "program": "our DFT code", "energy_above_hull_meV_per_atom": 53, "band_gap_eV": 5.25, "magnetic_order_without_4f_moments": "none"}, "notes_on_the_results": {"on_the_method": {"known_error": "In our tests on 19 halides to which it gave over 6 eV, HSE06 was 2 eV narrower than the measured gap on average."}}, "run_times": {"this_property": ["Our DFT code, HSE06 single point with band energies (18 atoms, 12 k-points, bands at 6 k-points): 5.6 min on 16 vCPUs (Intel Xeon)."]}}